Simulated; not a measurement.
{"material": "amorphous Sn₈Se₈₁S₁₁", "family": "infrared chalcogenide glasses", "design": {"base": "Se", "second": "Sn", "second_percent": 8, "third": "S", "third_percent": 11, "fourth": null, "fourth_percent": 0}, "nominal_atomic_percent": {"S": 11.0, "Se": 81.0, "Sn": 8.0}, "method": "One cell of this glass, which learned potentials quenched from the melt and DFT then relaxed. One cell's values scatter about the glass's. The melts were cooled under a load, which was chosen to bring six trial glasses near their measured densities. So fast a quench leaves more disorder than a real glass has, and the composition may really crystallise or unmix. VASP then calculated the cells in r²SCAN+rVV10 at one k-point, without spin. A cell counts as relaxed if no force is over 0.15 eV/Å. A learned potential proposes how the ions follow a strain or a field, and directions in which it slides are pinned. That can leave one cell's modulus a fifth too high. The moduli are Voigt's averages, an upper bound. Neighbours are counted within 0.4 Å of the sum of their covalent radii but not across four-membered rings, and their means are over the atoms. The mean bond length averages each kind of bond's median. The formation energy is from the elements' crystals and molecules, whose runs had their own cutoff and k-meshes, with no correction. The electrons' responses are plain r²SCAN's. The spectrum is of independent electrons on a finer mesh, with the empty bands raised by HSE06's shift. Tauc's line is fitted where α is 100,000 to 400,000 per cm. The index is at 1550 nm, from that spectrum alone. The index leaves out the defects' absorption, below the Tauc gap or under 0.25 eV in r²SCAN. A nearly gapless cell's index can be a fifth from the others'.", "check_against_measurements": {"summary": "Against measurements on chalcogenide films and glasses, this method's mean error, and its root-mean-square error in a change, were: density 3% low and 4% (32 cases, and 1 with no value); Young's modulus 14% low and 20% (32 cases); index 7% high and 11% (18 cases); dielectric constant κ 4% high and 24% (8 cases, and 2 with no value); Tauc gap 22% low and 29% (27 cases). Over amorphous materials of all sorts, they were 1% high and 2% for 50 bond lengths, and 1% high and 13% for 53 coordination numbers. Between like materials the Tauc gap did no better than predicting no change. There were too few cases to judge dielectric constant κ. No formation energy or thermal conductivity was compared.", "properties": {"density": {"bar": "met", "least_change_taken_as_resolved": "10%"}, "Young's modulus": {"bar": "missed, with an error in a change of 20%, against a bar of 13% and 44% for predicting no change", "least_change_taken_as_resolved": "22%"}, "refractive index": {"bar": "missed, with an error in a change of 11%, against a bar of 3.5% and 22% for predicting no change", "least_change_taken_as_resolved": "13%"}, "mean bond length": {"bar": "missed, with an error in a change of 2.7% among films, against a bar of 2% and 22% for predicting no change", "least_change_taken_as_resolved": "4%"}, "mean coordination number": {"bar": "missed, with an error in a change of 13% (15% among films), against a bar of 10% and 69% for predicting no change", "least_change_taken_as_resolved": "17%"}}, "failed": {"Tauc gap, between like materials": "an error in a change of 29%, against a bar of 9% and 24% for predicting no change"}}, "atoms_in_the_cell": {"S": 11, "Se": 81, "Sn": 8}, "density_g_per_cm3": 4.146, "youngs_modulus_gpa": 12.722, "mean_coordination": 2.16, "mean_bond_length_angstrom": 2.392, "formation_energy_ev_per_atom": 0.019, "bulk_modulus_gpa": 11.018, "shear_modulus_gpa": 4.865, "failures": [], "structure_from_the_learned_potential": {"cubic_cell_side_angstrom": 14.576, "positions_angstrom": {"S": [[10.913, 13.277, 2.893], [9.247, 2.194, 0.987], [0.822, 4.708, 0.824], [14.566, 11.402, 8.2], [5.71, 0.207, 6.549], [2.402, 14.338, 10.218], [12.24, 13.72, 14.099], [13.269, 11.632, 6.639], [2.758, 12.357, 10.164], [6.754, 2.043, 3.433], [1.079, 9.838, 4.499]], "Se": [[10.916, 2.821, 14.272], [10.048, 1.006, 7.539], [13.947, 2.495, 3.021], [12.305, 6.993, 1.5], [11.255, 0.875, 10.733], [3.174, 3.59, 8.251], [4.58, 5.641, 0.19], [14.293, 7.111, 13.47], [4.594, 8.778, 10.076], [7.824, 13.391, 8.972], [10.223, 8.128, 0.912], [7.451, 9.725, 2.555], [1.576, 5.544, 2.701], [2.463, 6.69, 5.72], [6.738, 9.17, 10.826], [12.988, 8.871, 12.723], [14.076, 10.637, 13.885], [4.925, 2.474, 2.252], [11.661, 4.694, 11.021], [1.277, 3.33, 4.012], [13.037, 13.523, 3.502], [8.832, 0.051, 0.821], [4.992, 2.418, 9.2], [4.224, 1.305, 5.388], [9.315, 11.731, 8.206], [9.427, 6.98, 12.043], [5.927, 13.371, 2.701], [6.401, 10.137, 4.585], [12.778, 7.926, 3.551], [7.642, 3.172, 11.165], [3.54, 0.473, 13.872], [5.714, 5.4, 7.434], [4.117, 1.102, 10.942], [3.454, 10.192, 6.872], [2.991, 5.81, 12.09], [2.101, 12.106, 1.429], [2.048, 11.659, 12.208], [9.973, 8.342, 5.474], [14.016, 9.987, 3.149], [10.797, 3.679, 3.465], [5.529, 11.428, 13.508], [12.151, 5.031, 4.79], [1.551, 7.617, 11.948], [1.842, 13.958, 2.822], [13.174, 0.408, 5.321], [2.095, 13.269, 6.37], [7.197, 0.044, 13.694], [2.341, 0.967, 6.763], [12.505, 11.77, 0.602], [13.657, 10.087, 9.711], [5.895, 8.668, 1.2], [5.82, 12.298, 9.295], [2.144, 3.023, 0.264], [11.299, 6.684, 8.55], [8.881, 4.964, 3.004], [8.983, 6.566, 14.394], [9.297, 0.733, 5.271], [14.222, 14.522, 13.696], [8.106, 8.519, 6.84], [9.968, 10.582, 10.143], [9.354, 3.205, 7.883], [11.785, 8.356, 7.002], [9.972, 11.815, 4.211], [5.801, 6.401, 2.009], [2.883, 8.93, 3.285], [3.607, 10.139, 13.022], [7.809, 6.102, 6.761], [13.481, 2.867, 7.745], [7.322, 3.931, 4.418], [4.855, 8.579, 7.727], [6.041, 4.301, 13.31], [1.909, 7.978, 1.512], [12.276, 13.581, 7.04], [0.588, 6.364, 8.932], [8.274, 13.268, 5.218], [0.589, 2.6, 11.468], [7.371, 6.817, 11.068], [4.371, 5.392, 5.417], [0.805, 5.347, 6.797], [12.042, 11.463, 10.792], [4.775, 11.892, 4.08]], "Sn": [[0.674, 1.107, 1.254], [9.987, 2.884, 11.838], [1.789, 4.495, 10.221], [12.971, 2.668, 10.216], [4.394, 12.996, 0.612], [5.625, 1.983, 14.399], [4.553, 12.597, 6.978], [11.524, 4.46, 7.225]]}}, "structure_relaxed_by_dft": {"cubic_cell_side_angstrom": 14.556, "positions_angstrom": {"S": [[11.01, 13.177, 3.008], [9.212, 2.123, 1.12], [1.014, 4.645, 0.722], [14.425, 10.854, 7.696], [5.694, 0.248, 6.672], [2.229, 0.003, 10.256], [12.3, 13.717, 14.241], [12.828, 11.484, 6.637], [2.45, 12.553, 10.023], [6.811, 2.022, 3.48], [1.052, 9.899, 4.389]], "Se": [[10.806, 2.797, 14.312], [10.071, 0.955, 7.586], [14.014, 2.457, 2.931], [12.159, 6.998, 1.454], [11.304, 0.825, 10.811], [2.977, 3.686, 8.153], [4.756, 5.679, 0.303], [14.224, 7.057, 13.421], [4.533, 8.697, 9.88], [7.76, 13.335, 9.05], [10.062, 8.157, 0.963], [7.487, 9.856, 2.676], [1.983, 5.349, 2.555], [2.441, 6.785, 5.605], [6.625, 9.204, 10.736], [12.944, 8.811, 12.645], [14.099, 10.638, 13.684], [4.988, 2.448, 2.285], [11.449, 4.665, 11.085], [1.232, 3.389, 4.028], [13.105, 13.439, 3.701], [8.886, 14.515, 1.027], [4.837, 2.59, 9.085], [4.284, 1.132, 5.248], [9.161, 11.644, 8.192], [9.317, 6.951, 12.014], [6.001, 13.322, 2.663], [6.28, 10.172, 4.632], [12.745, 7.778, 3.536], [7.497, 2.886, 11.212], [3.711, 0.448, 13.76], [5.586, 5.443, 7.393], [4.053, 1.194, 10.825], [3.429, 10.284, 6.736], [3.075, 5.904, 12.033], [2.223, 12.047, 1.197], [2.143, 11.863, 12.169], [9.901, 8.26, 5.407], [13.908, 9.899, 3.116], [10.786, 3.599, 3.545], [5.667, 11.376, 13.399], [12.146, 4.948, 4.883], [1.526, 7.647, 11.943], [1.925, 13.789, 2.744], [13.171, 0.383, 5.465], [2.024, 13.27, 6.657], [7.273, 14.496, 13.841], [2.227, 1.03, 6.391], [12.718, 11.737, 0.649], [13.646, 9.933, 9.618], [6.081, 8.748, 1.174], [5.701, 12.312, 9.466], [2.287, 2.892, 0.166], [11.197, 6.66, 8.559], [8.909, 4.932, 3.025], [8.944, 6.517, 14.372], [9.344, 0.644, 5.305], [14.219, 0.015, 13.646], [8.056, 8.443, 6.807], [10.029, 10.563, 10.09], [9.28, 3.142, 7.91], [11.733, 8.245, 6.936], [10.042, 11.712, 4.313], [5.974, 6.521, 2.089], [2.867, 9.013, 3.126], [3.645, 10.241, 12.885], [7.766, 6.04, 6.906], [13.482, 2.931, 7.852], [7.315, 3.937, 4.439], [4.816, 8.597, 7.549], [6.163, 4.286, 13.32], [1.753, 7.834, 1.617], [12.376, 13.542, 7.302], [0.605, 6.634, 8.892], [8.289, 13.173, 5.231], [0.545, 2.945, 11.597], [7.242, 6.868, 11.062], [4.31, 5.401, 5.314], [0.723, 5.59, 6.757], [12.156, 11.503, 10.492], [4.726, 12.03, 4.132]], "Sn": [[0.829, 1.013, 1.21], [9.87, 2.749, 11.873], [1.757, 4.703, 10.162], [12.918, 2.737, 10.321], [4.572, 12.954, 0.536], [5.747, 1.984, 14.422], [4.515, 12.671, 7.151], [11.438, 4.407, 7.309]]}}, "run_times": ["melt and quench on a learned NEP in LAMMPS, and an anneal on PET-MAD-S 1.6, 6 runs (100 atoms): 973 to 1,183 s each on 4 vCPUs (AMD EPYC).", "r²SCAN+rVV10 relaxation in VASP, 6 runs (100 atoms): 685 to 1,681 s each on 16 vCPUs (AMD EPYC).", "r²SCAN response to a field in VASP, 3 runs (100 atoms): 3,205 to 6,266 s each on 16 vCPUs (AMD EPYC).", "r²SCAN+rVV10 force constants in VASP, 3 runs (100 atoms): 726 to 1,094 s each on 16 vCPUs (AMD EPYC).", "r²SCAN+rVV10 elastic constants in VASP, 6 runs (100 atoms): 1,009 to 1,788 s each on 16 vCPUs (AMD EPYC).", "HSE06 levels in VASP, 4 runs (100 atoms): 228 to 459 s each on 16 vCPUs (AMD EPYC).", "r²SCAN optical spectrum in VASP, 4 runs (100 atoms): 558 to 880 s each on 16 vCPUs (AMD EPYC).", "r²SCAN response to a field in VASP, with no result: 137 s on 16 vCPUs (AMD EPYC)."]}